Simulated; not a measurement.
{"formula": "CoAuSe2", "space_group": "R-3m", "property": "optical response and colour of a metal", "method": {"name": "r²SCAN", "program": "dft", "known_error": "In our tests on 21 metals, its reflectance near 633 nm missed the measured one by 4 percentage points in the median, but by 19 to 28 in copper, TiN and AuAl₂, and in an earlier test by 38 in VN."}, "notes": ["The spectrum is that of independent particles, without local fields or spin–orbit coupling. The free electrons' damping isn't calculated, but taken as 0.1 eV. The transitions between bands are smeared by 0.1 eV, and their lifetimes, which would smooth peaks and dips, are left out.", "A reflectance is a flat surface's at normal incidence, and the colour is that of its mirror reflection in daylight. They and ε are means over polarisations. The film is free-standing and has that mean ε, and the sunlight is AM1.5G. The sphere is far smaller than the wavelength, and a value for a range is a mean over photon energy. The dip is the lowest clear local minimum from 390 to 750 nm, and its place is only rough.", "r²SCAN puts the filled d bands of Au too high, so any transitions from them begin too low, in a true metal by some tenths of an eV."], "caution": "Some of these results are doubtful; see the notes after them.", "structure": {"cell": {"a": 3.539, "c": 21.808}, "sites": [["Co", "3a", 0, 0, 0], ["Au", "3b", 0, 0, 0.5], ["Se", "6c", 0, 0, 0.3885]], "relaxed_in": "r²SCAN", "starting_structure": "a calculated one from the Alexandria database"}, "values": {"unscreened_plasma_energy_of_free_electrons_eV": null, "polarisation_of_plasmon_and_onset": "none, as they are those of the mean ε", "lowest_plasmon_eV": null, "interband_onset_eV": 1.09, "reflectance_percent": {"450 nm": 37, "550 nm": 46, "633 nm": 45, "650 nm": 45}, "permittivity_at_633_nm": {"ε1": 16, "ε2": 16}, "dip_in_reflectance": {"wavelength_nm": 410, "reflectance_percent": 35}, "interband_ε2": {"0.5 eV": 0.0, "0.75 eV": 0.0, "1 eV": 0.08, "1.25 eV": 5.8, "1.5 eV": 12, "2 eV": 17, "3 eV": 8.6, "5 eV": 7.7}, "colour_CIELAB": {"L*": 73, "a*": -3, "b*": 9, "C*": 9}, "sunlight_absorbed_by_an_opaque_piece_percent": 58, "daylight_through_a_10_nm_film_percent": 26, "width_of_hyperbolic_range_eV": 0.0, "absorption_of_a_small_sphere_in_water_um2_per_um3": {"400 to 700 nm": 12, "700 to 1350 nm": 1.8}, "mean_interband_ε2_from_800_to_2500_nm": 3.3}, "ground_state": {"method": "r²SCAN", "program": "dft", "energy_above_hull_meV_per_atom": 0, "magnetic_order": "none"}, "notes_on_the_results": {"notes": ["In this method it is a semimetal, whose few free carriers depend on how the Fermi level is smeared. Their plasma energy comes out about 0.3 eV, which is too rough to count as a value, and the plasmon gets none either.", "Up to 8 eV, the mean ε₂ of the transitions between bands has local peaks of 18 at 2.2 eV and 16 at 4.1 eV. It first reaches 1 at 1.09 eV.", "At 633 nm, depending on the polarisation, it reflects 47% across c and 42% along c, a contrast of 5 points.", "The absorption of a small sphere of it in water has no strong, clear peak between 0.5 and 5 eV, but rises to 61 μm² per μm³ by 5 eV. The sphere's plasmon needs ε₁ near −3.5 and a small ε₂.", "From 5.63 eV to 8 eV, the highest that is looked at, ε₁ is negative for one polarisation and positive for another, and that is the widest of several such stretches. But to count as hyperbolic it has to be larger in size than ε₂ in both, and no such range is 0.05 eV wide. Within that stretch it comes nearest at 7.10 eV, where ε is 2.1 + 3.2i across c and −3.0 + 4.7i along c.", "The remaining notes are on the crystal's structure and ground state.", "The crystal's relaxation began in space group C2/m with 8 atoms in the primitive cell, and ended within 0.03 Å of the higher symmetry of space group R-3m.", "The ground state's bands, in r²SCAN, touch or overlap only slightly, and that functional can close a real gap.", "Spin–orbit coupling takes the ground state's density of states at the Fermi level from 0.05 to 0.08 per eV per atom."]}, "run_times": {"this_property": ["r²SCAN single point with independent-particle optics (4 atoms, 800 k-points, 63 bands, k·p interpolation between the k-points): 52 s on 4 vCPUs (Intel Xeon)."]}}